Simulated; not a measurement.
{"material": "amorphous Al₀.₈Si₀.₂O₁.₃₇N₀.₁₅ on GaAs", "family": "amorphous insulators on silicon, germanium and other cubic channels", "design": {"channel": "GaAs", "host": "Al", "guest": "Si", "share": 0.2, "nitrogen": 0.1}, "what": "one cell of amorphous Al₀.₈Si₀.₂O₁.₃₇N₀.₁₅", "formula": "Al40N8O68Si10", "method": "Quenched from the melt with the learned potential PET-MAD, which also gave the vibrations, and relaxed with its cell in r²SCAN (our DFT code). The gap with vibrations is from one snapshot, so its difference from the gap at rest is noisy. A gap is at Γ. It passes over one filled level for every 20 anions, and up to as many empty ones that are spread over fewer than ten atoms. Our DFT code is version 0.2.0, and VASP is version 6.6.1, in our patched build r10. PET-MAD gives forces in two ways, as the gradient of its energy and by a quicker direct prediction, which needn't agree with it. This cell was quenched with the gradient, and the glasses in the method's own check against measurements with the direct forces. The optical permittivity is from r²SCAN in VASP.", "check_against_measurements": {"summary": "This method failed its check, against internal photoemission from one group on 12 channels and photoemission from seven groups on silicon. Between channels, a change in the insulator's conduction edge over the channel's valence edge was 0.68 eV off (root mean square), where 0.5 was allowed and predicting no change gives 0.70. A change of insulator was 0.69 eV off for electrons, against 0.64, and 0.87 for holes, against 0.92. Without silica, both were about twice as far off as predicting no change. Against internal photoemission, the conduction edges of insulators other than silica lay 0.5 eV too low on silicon, on average, and 0.5 eV too high on germanium. Barriers for holes were 0.7 eV too high on average, and Al₂O₃'s and HfO₂'s on silicon 0.9 to 2.3 eV too high. Nine of the alloy channels weren't compared, SiGe among them. The channel's gap, which the barrier for electrons subtracts, is unchecked, as are the density, the permittivity and the bonds.", "properties": {}}, "caveats": ["By our own rule, a cell is partly crystallised if its cations' strongest Bragg peak is over half a perfect crystal's. Glassy ones have 0.15 to 0.4 of it, and some lie between.", "The hybrid's gaps of these glasses can miss those of real films by about 2 eV either way. Silica's is 9.9 eV against a measured 8.9 (Afanas'ev and Stesmans, 2000)."], "quench_ps": 13.8, "partly_crystallised": false, "density_g_cm3": 2.937, "optical_permittivity_zz": 2.795, "gap_ev": {"r2scan": 4.062, "hse06": 5.027, "dielectric_dependent_pbe0": 6.77, "dielectric_dependent_pbe0_with_vibrations": 6.665}, "cations": {"Al": {"anions_around": 4.4, "median_bond_angstrom": 1.815}, "Si": {"anions_around": 4.0, "median_bond_angstrom": 1.659}}, "largest_force_left_ev_angstrom": 0.033, "structure_from_learned_potential": {"lattice_angstrom": [[11.361, 0.0, 0.0], [0.0, 11.361, 0.0], [0.0, 0.0, 11.361]], "sites_fractional": [["Al", 0.9436, 0.2049, 0.1486], ["O", 0.8304, 0.4735, 0.3123], ["O", 0.2119, 0.4548, 0.0217], ["O", 0.8576, 0.4757, 0.9044], ["O", 0.8627, 0.7246, 0.2868], ["Al", 0.9767, 0.7291, 0.5869], ["O", 0.0331, 0.7065, 0.9131], ["Al", 0.1387, 0.4673, 0.3928], ["O", 0.5508, 0.7136, 0.7447], ["Al", 0.8867, 0.9669, 0.045], ["Al", 0.1383, 0.9543, 0.1629], ["O", 0.2983, 0.2474, 0.008], ["O", 0.9799, 0.9274, 0.1563], ["Al", 0.5858, 0.7272, 0.5715], ["O", 0.9497, 0.0865, 0.7685], ["Al", 0.9513, 0.8785, 0.3101], ["Al", 0.4447, 0.9854, 0.2613], ["N", 0.1362, 0.6584, 0.1298], ["Al", 0.7568, 0.3408, 0.2536], ["Al", 0.3815, 0.7992, 0.3864], ["Al", 0.3397, 0.3085, 0.3827], ["Al", 0.5184, 0.453, 0.2611], ["N", 0.8543, 0.629, 0.5295], ["Si", 0.8763, 0.1361, 0.3821], ["Si", 0.9492, 0.174, 0.8785], ["O", 0.5751, 0.0814, 0.2544], ["O", 0.4962, 0.9738, 0.7233], ["Al", 0.628, 0.014, 0.6472], ["Si", 0.165, 0.2026, 0.0042], ["O", 0.3363, 0.0438, 0.8803], ["Al", 0.2051, 0.5566, 0.64], ["O", 0.311, 0.2559, 0.2374], ["O", 0.4431, 0.2026, 0.4221], ["O", 0.1087, 0.6707, 0.6293], ["O", 0.6841, 0.8717, 0.8661], ["O", 0.3266, 0.0853, 0.6156], ["O", 0.6378, 0.3377, 0.9282], ["Al", 0.6663, 0.1099, 0.1298], ["Al", 0.7802, 0.8197, 0.755], ["O", 0.0631, 0.603, 0.3305], ["Si", 0.1311, 0.5077, 0.1302], ["O", 0.2413, 0.5307, 0.4904], ["O", 0.4912, 0.2258, 0.7915], ["Al", 0.5954, 0.183, 0.3826], ["Al", 0.5354, 0.8576, 0.8115], ["N", 0.9293, 0.824, 0.7055], ["O", 0.6035, 0.5818, 0.2341], ["O", 0.6768, 0.7524, 0.4141], ["O", 0.6047, 0.5709, 0.9672], ["O", 0.9962, 0.4701, 0.138], ["O", 0.4528, 0.4259, 0.1163], ["O", 0.7824, 0.216, 0.1479], ["Al", 0.4214, 0.3685, 0.7282], ["Si", 0.776, 0.3777, 0.9622], ["O", 0.8602, 0.0038, 0.3369], ["O", 0.0015, 0.4256, 0.4794], ["O", 0.9108, 0.8865, 0.9227], ["O", 0.6511, 0.4812, 0.7409], ["O", 0.7363, 0.9764, 0.0844], ["N", 0.3507, 0.9596, 0.3981], ["Si", 0.8209, 0.7287, 0.4286], ["O", 0.5168, 0.3609, 0.6035], ["Al", 0.613, 0.7378, 0.268], ["Al", 0.6436, 0.6093, 0.8181], ["Si", 0.1613, 0.7183, 0.997], ["O", 0.6962, 0.1032, 0.7506], ["Al", 0.4411, 0.0337, 0.9979], ["O", 0.5815, 0.0656, 0.5074], ["N", 0.9731, 0.2194, 0.3036], ["Al", 0.1841, 0.9735, 0.4048], ["O", 0.4946, 0.8325, 0.2789], ["O", 0.3743, 0.0078, 0.1303], ["O", 0.9343, 0.1117, 0.0144], ["O", 0.3611, 0.5212, 0.6654], ["N", 0.1812, 0.3022, 0.4142], ["O", 0.296, 0.275, 0.7393], ["O", 0.155, 0.0591, 0.0303], ["Si", 0.0048, 0.8383, 0.8271], ["O", 0.6043, 0.3287, 0.2861], ["Al", 0.4186, 0.0679, 0.5018], ["Al", 0.6933, 0.5955, 0.0976], ["Al", 0.8564, 0.4804, 0.4731], ["Al", 0.1495, 0.2191, 0.2763], ["O", 0.6798, 0.8548, 0.6311], ["O", 0.1958, 0.8532, 0.0351], ["O", 0.2586, 0.6599, 0.9134], ["Al", 0.0186, 0.0893, 0.6269], ["Al", 0.2133, 0.9636, 0.9235], ["O", 0.8464, 0.6336, 0.0827], ["Al", 0.8911, 0.6223, 0.9336], ["O", 0.5771, 0.5684, 0.5418], ["O", 0.0757, 0.2408, 0.6403], ["Al", 0.5224, 0.4363, 0.9755], ["O", 0.1609, 0.0639, 0.2752], ["O", 0.925, 0.159, 0.5165], ["O", 0.1301, 0.9017, 0.8164], ["Al", 0.6459, 0.8679, 0.0156], ["Al", 0.4067, 0.5508, 0.5129], ["O", 0.5753, 0.1209, 0.9984], ["Al", 0.9187, 0.5804, 0.2235], ["O", 0.83, 0.2566, 0.9006], ["N", 0.1183, 0.849, 0.3048], ["Si", 0.1563, 0.7069, 0.2775], ["O", 0.7833, 0.6779, 0.833], ["O", 0.1017, 0.0067, 0.5278], ["Si", 0.6298, 0.4468, 0.6045], ["O", 0.7422, 0.4274, 0.099], ["Al", 0.1493, 0.3079, 0.7556], ["O", 0.4391, 0.7201, 0.5052], ["O", 0.2913, 0.6959, 0.318], ["O", 0.1643, 0.4663, 0.7688], ["Al", 0.6253, 0.1895, 0.854], ["O", 0.4973, 0.8878, 0.9644], ["O", 0.4209, 0.4504, 0.3814], ["Al", 0.2663, 0.5095, 0.8829], ["Al", 0.3749, 0.1295, 0.7492], ["O", 0.7516, 0.2096, 0.3746], ["O", 0.2115, 0.4554, 0.2355], ["O", 0.0958, 0.2508, 0.123], ["Al", 0.0421, 0.2759, 0.4914], ["O", 0.7434, 0.3991, 0.5368], ["N", 0.0826, 0.2417, 0.8873], ["O", 0.9218, 0.8283, 0.4633], ["O", 0.4094, 0.4459, 0.8734], ["O", 0.6576, 0.7549, 0.118], ["Al", 0.3101, 0.356, 0.1212]]}, "structure_after_r2scan": {"lattice_angstrom": [[11.432, -0.42, 0.298], [-0.42, 11.381, -0.238], [0.298, -0.238, 11.152]], "sites_fractional": [["Al", 0.9565, 0.2544, 0.1526], ["O", 0.8353, 0.4772, 0.3047], ["O", 0.2239, 0.4466, 0.0091], ["O", 0.8581, 0.4748, 0.8893], ["O", 0.8695, 0.7204, 0.2822], ["Al", 0.9731, 0.7438, 0.5778], ["O", 0.0333, 0.7085, 0.899], ["Al", 0.1386, 0.4665, 0.3908], ["O", 0.563, 0.7095, 0.7498], ["Al", 0.9014, 0.9814, 0.0584], ["Al", 0.149, 0.9521, 0.1639], ["O", 0.3064, 0.2417, 0.9951], ["O", 0.9905, 0.9309, 0.1588], ["Al", 0.587, 0.7242, 0.5701], ["O", 0.9382, 0.0852, 0.7743], ["Al", 0.9505, 0.8804, 0.3068], ["Al", 0.4426, 0.9785, 0.2712], ["N", 0.1136, 0.6403, 0.1206], ["Al", 0.7462, 0.3562, 0.2461], ["Al", 0.3762, 0.7937, 0.3922], ["Al", 0.3366, 0.3066, 0.3879], ["Al", 0.5152, 0.4504, 0.2646], ["N", 0.8495, 0.6331, 0.5275], ["Si", 0.8673, 0.1332, 0.3785], ["Si", 0.9478, 0.1765, 0.8863], ["O", 0.5703, 0.0816, 0.2533], ["O", 0.5015, 0.9508, 0.7247], ["Al", 0.6325, 0.0078, 0.6352], ["Si", 0.1699, 0.1994, 0.9945], ["O", 0.3558, 0.0084, 0.8971], ["Al", 0.1822, 0.5809, 0.6398], ["O", 0.3153, 0.2623, 0.2359], ["O", 0.4332, 0.2, 0.4256], ["O", 0.1045, 0.6961, 0.6093], ["O", 0.6942, 0.8818, 0.8665], ["O", 0.3318, 0.0953, 0.6438], ["O", 0.6376, 0.3376, 0.9199], ["Al", 0.6766, 0.116, 0.1338], ["Al", 0.7827, 0.8227, 0.7496], ["O", 0.0584, 0.5966, 0.3301], ["Si", 0.132, 0.4881, 0.1151], ["O", 0.2358, 0.539, 0.4923], ["O", 0.4829, 0.2006, 0.8076], ["Al", 0.5895, 0.1863, 0.3861], ["Al", 0.5463, 0.849, 0.8232], ["N", 0.9324, 0.8372, 0.7041], ["O", 0.6046, 0.5831, 0.2378], ["O", 0.6778, 0.7475, 0.4157], ["O", 0.6166, 0.5738, 0.9713], ["O", 0.9934, 0.4314, 0.1293], ["O", 0.4557, 0.4251, 0.1172], ["O", 0.7888, 0.2348, 0.151], ["Al", 0.4292, 0.3286, 0.7508], ["Si", 0.7752, 0.3786, 0.9567], ["O", 0.852, 0.9977, 0.3321], ["O", 0.9933, 0.425, 0.479], ["O", 0.9252, 0.8937, 0.9338], ["O", 0.6662, 0.4847, 0.7308], ["O", 0.7469, 0.9861, 0.0905], ["N", 0.3434, 0.952, 0.4107], ["Si", 0.8198, 0.7259, 0.4252], ["O", 0.5076, 0.3542, 0.616], ["Al", 0.612, 0.74, 0.272], ["Al", 0.6482, 0.6074, 0.8178], ["Si", 0.1549, 0.7048, 0.9854], ["O", 0.6884, 0.1076, 0.741], ["Al", 0.449, 0.0147, 0.0186], ["O", 0.5672, 0.0662, 0.5111], ["N", 0.9765, 0.2198, 0.3087], ["Al", 0.1796, 0.9679, 0.4071], ["O", 0.4982, 0.8332, 0.2856], ["O", 0.3622, 0.99, 0.1462], ["O", 0.939, 0.1294, 0.0274], ["O", 0.3339, 0.5732, 0.6815], ["N", 0.1782, 0.306, 0.4186], ["O", 0.2826, 0.3435, 0.7531], ["O", 0.1568, 0.0556, 0.0232], ["Si", 0.0086, 0.8454, 0.8245], ["O", 0.5986, 0.3304, 0.2918], ["Al", 0.4069, 0.0717, 0.5109], ["Al", 0.703, 0.5984, 0.1012], ["Al", 0.8549, 0.4826, 0.4687], ["Al", 0.1518, 0.2144, 0.2791], ["O", 0.6855, 0.8577, 0.6263], ["O", 0.191, 0.8418, 0.0322], ["O", 0.2558, 0.6488, 0.9046], ["Al", 0.0056, 0.0918, 0.6268], ["Al", 0.2148, 0.951, 0.9245], ["O", 0.8592, 0.6252, 0.0765], ["Al", 0.8924, 0.6233, 0.9192], ["O", 0.5619, 0.5653, 0.5502], ["O", 0.064, 0.2453, 0.6383], ["Al", 0.528, 0.4398, 0.9751], ["O", 0.1669, 0.0622, 0.2829], ["O", 0.9121, 0.1494, 0.5178], ["O", 0.1392, 0.9038, 0.805], ["Al", 0.6633, 0.868, 0.022], ["Al", 0.3935, 0.5586, 0.5263], ["O", 0.5819, 0.1147, 0.0055], ["Al", 0.9325, 0.5797, 0.2115], ["O", 0.8277, 0.2535, 0.9065], ["N", 0.1156, 0.8437, 0.3008], ["Si", 0.1504, 0.7027, 0.2715], ["O", 0.7868, 0.6853, 0.8334], ["O", 0.0973, 0.0105, 0.5321], ["Si", 0.62, 0.448, 0.6006], ["O", 0.7339, 0.4319, 0.0954], ["Al", 0.1326, 0.3277, 0.7519], ["O", 0.4425, 0.7203, 0.5027], ["O", 0.2847, 0.6984, 0.3061], ["O", 0.1296, 0.485, 0.7573], ["Al", 0.626, 0.1854, 0.8594], ["O", 0.5123, 0.8762, 0.9828], ["O", 0.4174, 0.4512, 0.3917], ["Al", 0.2868, 0.506, 0.828], ["Al", 0.4082, 0.0672, 0.7612], ["O", 0.7451, 0.201, 0.3747], ["O", 0.2038, 0.4552, 0.2298], ["O", 0.1161, 0.2502, 0.1259], ["Al", 0.0295, 0.2761, 0.4871], ["O", 0.7243, 0.4031, 0.5134], ["N", 0.0845, 0.2448, 0.8877], ["O", 0.9153, 0.8362, 0.4621], ["O", 0.4367, 0.4535, 0.8602], ["O", 0.6761, 0.7579, 0.1239], ["Al", 0.3082, 0.3543, 0.1141]]}, "run_times": ["r²SCAN and HSE06 on the channel's crystal in our DFT code (8 atoms): 46 s on 16 vCPUs (Intel Xeon).", "melt and quench of the insulator on the channel with PET-MAD, 10 runs (251 atoms): 688 to 3,510 s each on 16 vCPUs (AMD EPYC, Intel Xeon).", "r²SCAN relaxation of the stack in our DFT code, 10 runs (251 atoms): 150 to 389 s each on 16 vCPUs (AMD EPYC, Intel Xeon).", "melt, quench and vibrations of the glass with PET-MAD, on its energy's gradient, 6 runs (126 atoms): 3,563 to 4,155 s each on 4 vCPUs (AMD EPYC).", "r²SCAN relaxation of the glass in our DFT code, 6 runs (126 atoms): 113 to 587 s each on 16 vCPUs (AMD EPYC, Intel Xeon).", "levels of the glass in our DFT code, once with HSE06 and twice with dielectric-dependent PBE0, 6 runs (126 atoms): 143 to 424 s each on 16 vCPUs (AMD EPYC, Intel Xeon)."]}